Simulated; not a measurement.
{"material": "amorphous La₀.₅Si₀.₅O₁.₀₇N₀.₄₆ on GaN", "family": "amorphous insulators on GaN and silicon carbide", "design": {"channel": "GaN", "host": "La", "guest": "Si", "share": 0.5, "nitrogen": 0.3}, "what": "one cell of amorphous La₀.₅Si₀.₅O₁.₀₇N₀.₄₆", "formula": "La21N19O45Si21", "method": "Quenched from the melt with the learned potential PET-MAD, which also gave the vibrations, and relaxed with its cell in r²SCAN (our DFT code). The gap with vibrations is from one snapshot, so its difference from the gap at rest is noisy. A gap is at Γ. It passes over one filled level for every 20 anions, and up to as many empty ones that are spread over fewer than ten atoms. The optical permittivity is from r²SCAN in VASP.", "check_against_measurements": {"summary": "Barriers for holes were compared with 18 photoemission values from three groups, mostly of simple oxides on GaN. A change of insulator within one group's values was 0.63 eV off, against 1.03 eV for predicting no change, but among the metal oxides alone it was hardly better than predicting no change. Barriers for electrons failed the same check (1.6 eV off, no better than no change), and oxynitrides, the interface's own dipole and the other properties are unchecked.", "properties": {"barrier for holes": {"bar": "missed, with an error in a change of 0.63 eV, where 0.5 was allowed and predicting no change gives 1.03", "least_change_taken_as_resolved": "0.65 eV"}}, "failed": {"barrier for electrons": "an error in a change of 1.63 eV, against a bar of 0.50 and 1.60 for predicting no change"}}, "known_limit": "Against 12 measured cases on GaN and SiC, ten of this method's conduction edges were within about 0.8 eV, as often high as low. MgO's was about 3 eV too low, and that of an oxide of Al and Ti 1.5 eV too high. So a change in the barrier for electrons between insulators was no better than predicting none.", "caveats": ["By our own rule, a cell is partly crystallised if its cations' strongest Bragg peak is over half a perfect crystal's. Glassy ones have 0.15 to 0.4 of it, and some lie between.", "The hybrid's gaps of these glasses can miss those of real films by about 2 eV either way. Silica's is 9.9 eV against a measured 8.9 (Afanas'ev and Stesmans, 2000), and MgO's barriers on GaN are 2.3 eV for holes and 0.1 for electrons, against a measured 1.2 and 2.8 (Supardan and colleagues, 2019)."], "quench_ps": 14.1, "partly_crystallised": false, "density_g_cm3": 4.582, "optical_permittivity_zz": 3.752, "gap_ev": {"r2scan": 3.538, "hse06": 4.466, "dielectric_dependent_pbe0": 5.335, "dielectric_dependent_pbe0_with_vibrations": 5.168}, "cations": {"La": {"anions_around": 6.714, "median_bond_angstrom": 2.52}, "Si": {"anions_around": 3.952, "median_bond_angstrom": 1.67}}, "largest_force_left_ev_angstrom": 0.039, "structure_from_learned_potential": {"lattice_angstrom": [[11.745, 0.0, 0.0], [0.0, 11.745, 0.0], [0.0, 0.0, 11.745]], "sites_fractional": [["O", 0.6198, 0.6958, 0.2144], ["Si", 0.4563, 0.3482, 0.3233], ["O", 0.9213, 0.3165, 0.8066], ["O", 0.5188, 0.2476, 0.2491], ["O", 0.6932, 0.438, 0.2339], ["O", 0.792, 0.0436, 0.7181], ["La", 0.3087, 0.41, 0.5342], ["La", 0.6079, 0.5626, 0.375], ["Si", 0.4568, 0.9886, 0.568], ["La", 0.9504, 0.946, 0.3066], ["La", 0.3194, 0.7073, 0.9265], ["La", 0.605, 0.5312, 0.0683], ["La", 0.8217, 0.2338, 0.6508], ["N", 0.8414, 0.7631, 0.2687], ["O", 0.1179, 0.4719, 0.2308], ["O", 0.032, 0.1181, 0.1223], ["La", 0.9886, 0.6318, 0.1199], ["N", 0.5143, 0.4905, 0.6468], ["O", 0.1207, 0.7558, 0.8664], ["Si", 0.0477, 0.2508, 0.4705], ["O", 0.4439, 0.8708, 0.8973], ["O", 0.6325, 0.5366, 0.8495], ["Si", 0.6254, 0.9691, 0.1374], ["La", 0.2819, 0.4521, 0.1315], ["O", 0.6848, 0.6481, 0.6636], ["O", 0.888, 0.5572, 0.6672], ["N", 0.189, 0.5901, 0.4269], ["O", 0.6599, 0.8438, 0.8099], ["O", 0.8715, 0.2734, 0.1789], ["Si", 0.2621, 0.4104, 0.7995], ["Si", 0.7442, 0.7398, 0.1638], ["La", 0.8505, 0.3858, 0.3434], ["O", 0.2514, 0.859, 0.2741], ["Si", 0.011, 0.8385, 0.8437], ["O", 0.2584, 0.0641, 0.7476], ["O", 0.68, 0.049, 0.2364], ["N", 0.4768, 0.6914, 0.7712], ["O", 0.7996, 0.6748, 0.482], ["La", 0.4221, 0.7443, 0.2295], ["O", 0.2581, 0.5213, 0.7129], ["Si", 0.1285, 0.7084, 0.4745], ["N", 0.0817, 0.3913, 0.4631], ["Si", 0.7817, 0.5769, 0.5849], ["Si", 0.089, 0.5001, 0.366], ["O", 0.2684, 0.8777, 0.054], ["Si", 0.1868, 0.8213, 0.15], ["N", 0.0091, 0.7712, 0.4305], ["La", 0.0475, 0.9296, 0.5942], ["N", 0.7271, 0.461, 0.5198], ["N", 0.6372, 0.2861, 0.6561], ["La", 0.8129, 0.6477, 0.8624], ["N", 0.5175, 0.3802, 0.4489], ["O", 0.2083, 0.684, 0.1309], ["Si", 0.5218, 0.8294, 0.7889], ["N", 0.4842, 0.8896, 0.6641], ["O", 0.4271, 0.6287, 0.0666], ["O", 0.5833, 0.0109, 0.5063], ["N", 0.9768, 0.5286, 0.9231], ["N", 0.2316, 0.2484, 0.1531], ["N", 0.1762, 0.7595, 0.5973], ["La", 0.099, 0.1645, 0.7912], ["N", 0.7851, 0.6459, 0.0637], ["N", 0.37, 0.9374, 0.4602], ["O", 0.6065, 0.0471, 0.0245], ["O", 0.4503, 0.1465, 0.8297], ["O", 0.323, 0.4457, 0.9182], ["La", 0.3813, 0.0348, 0.9826], ["Si", 0.2342, 0.2132, 0.2921], ["La", 0.6768, 0.2379, 0.1252], ["Si", 0.9335, 0.2089, 0.0758], ["N", 0.3216, 0.3067, 0.3569], ["O", 0.4157, 0.1186, 0.6027], ["La", 0.0726, 0.606, 0.7223], ["Si", 0.9005, 0.6898, 0.379], ["O", 0.908, 0.2336, 0.4577], ["La", 0.3778, 0.7292, 0.5781], ["O", 0.9503, 0.7831, 0.7274], ["La", 0.5309, 0.3372, 0.8153], ["O", 0.8775, 0.9576, 0.4912], ["O", 0.0534, 0.8414, 0.1605], ["O", 0.2016, 0.1285, 0.9627], ["La", 0.7796, 0.9826, 0.9035], ["Si", 0.358, 0.1554, 0.725], ["O", 0.4526, 0.4657, 0.243], ["La", 0.5048, 0.0761, 0.3415], ["O", 0.0304, 0.9716, 0.8114], ["N", 0.9541, 0.5622, 0.3373], ["O", 0.1298, 0.9731, 0.4179], ["O", 0.9104, 0.8253, 0.9382], ["O", 0.4592, 0.6818, 0.4081], ["O", 0.7129, 0.8672, 0.1034], ["O", 0.5001, 0.9323, 0.1847], ["Si", 0.0012, 0.3908, 0.8946], ["O", 0.5913, 0.3466, 0.0006], ["O", 0.1249, 0.3845, 0.8186], ["O", 0.8341, 0.1485, 0.0035], ["Si", 0.6002, 0.3943, 0.5696], ["Si", 0.5709, 0.5894, 0.7342], ["La", 0.7268, 0.9023, 0.5993], ["N", 0.3145, 0.297, 0.7229], ["N", 0.0334, 0.2881, 0.0008], ["O", 0.1116, 0.1947, 0.3571], ["Si", 0.1375, 0.1963, 0.0627], ["O", 0.2917, 0.0796, 0.2993], ["O", 0.0732, 0.1817, 0.5897], ["Si", 0.258, 0.963, 0.3734]]}, "structure_after_r2scan": {"lattice_angstrom": [[11.849, 0.175, -0.135], [0.175, 11.74, 0.123], [-0.135, 0.123, 11.71]], "sites_fractional": [["O", 0.6222, 0.6975, 0.2108], ["Si", 0.4579, 0.3431, 0.3297], ["O", 0.9256, 0.3168, 0.8052], ["O", 0.5292, 0.2496, 0.2554], ["O", 0.6928, 0.4349, 0.2337], ["O", 0.7913, 0.0454, 0.717], ["La", 0.3126, 0.4076, 0.5384], ["La", 0.6031, 0.5581, 0.3712], ["Si", 0.4495, 0.9932, 0.564], ["La", 0.9438, 0.9417, 0.2996], ["La", 0.3213, 0.7077, 0.9155], ["La", 0.6095, 0.5323, 0.0636], ["La", 0.8226, 0.2399, 0.6509], ["N", 0.8432, 0.7619, 0.2616], ["O", 0.1238, 0.4772, 0.2384], ["O", 0.041, 0.1205, 0.1339], ["La", 0.988, 0.6341, 0.1195], ["N", 0.5128, 0.4898, 0.6474], ["O", 0.1207, 0.7522, 0.8657], ["Si", 0.0543, 0.2504, 0.4775], ["O", 0.4482, 0.8675, 0.8926], ["O", 0.6363, 0.5384, 0.8474], ["Si", 0.6239, 0.9724, 0.1319], ["La", 0.2816, 0.4629, 0.1303], ["O", 0.6801, 0.6468, 0.6562], ["O", 0.8865, 0.5617, 0.6631], ["N", 0.1859, 0.5899, 0.4385], ["O", 0.6619, 0.8405, 0.8082], ["O", 0.8745, 0.2716, 0.1817], ["Si", 0.2606, 0.4082, 0.804], ["Si", 0.7436, 0.7397, 0.1588], ["La", 0.8546, 0.3883, 0.3428], ["O", 0.2493, 0.8516, 0.2739], ["Si", 0.0109, 0.838, 0.8423], ["O", 0.272, 0.0637, 0.774], ["O", 0.6748, 0.0438, 0.2372], ["N", 0.4768, 0.6928, 0.7646], ["O", 0.7918, 0.6679, 0.4711], ["La", 0.4258, 0.7507, 0.2164], ["O", 0.255, 0.5207, 0.7173], ["Si", 0.125, 0.7111, 0.4778], ["N", 0.0882, 0.3899, 0.4702], ["Si", 0.7775, 0.5754, 0.5808], ["Si", 0.0911, 0.5007, 0.3724], ["O", 0.2725, 0.8697, 0.054], ["Si", 0.187, 0.8163, 0.1468], ["N", 0.0005, 0.7681, 0.435], ["La", 0.0379, 0.9336, 0.5903], ["N", 0.7256, 0.4563, 0.5232], ["N", 0.6388, 0.2849, 0.6636], ["La", 0.8111, 0.6524, 0.8571], ["N", 0.5178, 0.3822, 0.453], ["O", 0.208, 0.6786, 0.1293], ["Si", 0.5244, 0.828, 0.7839], ["N", 0.4902, 0.8925, 0.658], ["O", 0.4285, 0.6292, 0.0608], ["O", 0.5705, 0.0212, 0.4986], ["N", 0.976, 0.5299, 0.9211], ["N", 0.2296, 0.2623, 0.1616], ["N", 0.1765, 0.768, 0.5959], ["La", 0.1025, 0.1612, 0.7999], ["N", 0.7833, 0.6462, 0.0589], ["N", 0.3613, 0.94, 0.4596], ["O", 0.6097, 0.0553, 0.0195], ["O", 0.4625, 0.1474, 0.8308], ["O", 0.3233, 0.4429, 0.9221], ["La", 0.3814, 0.0304, 0.9752], ["Si", 0.2354, 0.2128, 0.2974], ["La", 0.6819, 0.2348, 0.132], ["Si", 0.9379, 0.2063, 0.0806], ["N", 0.3353, 0.2832, 0.3698], ["O", 0.4038, 0.1187, 0.6063], ["La", 0.0703, 0.6063, 0.7189], ["Si", 0.8977, 0.6872, 0.3776], ["O", 0.9154, 0.238, 0.462], ["La", 0.3769, 0.7352, 0.5689], ["O", 0.9491, 0.786, 0.7258], ["La", 0.5313, 0.3371, 0.8197], ["O", 0.8692, 0.9608, 0.4846], ["O", 0.0546, 0.8411, 0.1552], ["O", 0.2053, 0.1324, 0.9763], ["La", 0.7771, 0.984, 0.9039], ["Si", 0.3619, 0.156, 0.7326], ["O", 0.4443, 0.461, 0.2484], ["La", 0.4887, 0.0758, 0.3296], ["O", 0.0338, 0.9708, 0.8097], ["N", 0.9558, 0.5607, 0.3386], ["O", 0.1213, 0.9676, 0.409], ["O", 0.9122, 0.8261, 0.9363], ["O", 0.458, 0.686, 0.3997], ["O", 0.71, 0.8685, 0.0975], ["O", 0.4964, 0.938, 0.1682], ["Si", 0.0014, 0.391, 0.8955], ["O", 0.5986, 0.3477, 0.0023], ["O", 0.1262, 0.3821, 0.8248], ["O", 0.8418, 0.1397, 0.0119], ["Si", 0.6002, 0.3938, 0.5737], ["Si", 0.5705, 0.5894, 0.7301], ["La", 0.7191, 0.9147, 0.5966], ["N", 0.3144, 0.2966, 0.7284], ["N", 0.0311, 0.2871, 0.0041], ["O", 0.1183, 0.1956, 0.3666], ["Si", 0.1404, 0.2023, 0.0727], ["O", 0.2795, 0.0726, 0.2876], ["O", 0.0783, 0.1746, 0.5964], ["Si", 0.2494, 0.959, 0.3681]]}, "run_times": ["r²SCAN and HSE06 on the channel's crystal in our DFT code (4 atoms): 11 s on 16 vCPUs (Intel Xeon).", "melt, quench and vibrations of the glass with PET-MAD, 6 runs (106 atoms): 1,313 to 2,566 s each on 4 vCPUs (AMD EPYC, Intel Xeon).", "r²SCAN relaxation of the glass in our DFT code, 6 runs (106 atoms): 269 to 445 s each on 16 vCPUs (AMD EPYC, Intel Xeon).", "levels of the glass in our DFT code, once with HSE06 and twice with dielectric-dependent PBE0, 6 runs (106 atoms): 243 to 500 s each on 16 vCPUs (AMD EPYC, Intel Xeon).", "melt and quench of the insulator on the channel with PET-MAD, 10 runs (287 atoms): 1,179 to 2,441 s each on 16 vCPUs (AMD EPYC).", "r²SCAN relaxation of the stack in our DFT code, 10 runs (377 atoms): 474 to 2,913 s each on 16 vCPUs (AMD EPYC, Intel Xeon)."]}